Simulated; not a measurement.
{"formula": "Cs2SrCaCl6", "space_group": "Fm-3m", "property": "spin–orbit splittings at the band edges", "method": {"name": "r²SCAN with spin–orbit coupling", "program": "dft", "known_error": "In our tests on 11 semiconductors with no atom heavier than tellurium, r²SCAN's split-off energies were typically 5% under the measured ones (in Carrier and Wei, arXiv:cond-mat/0403409), while its gaps are usually too narrow, and its spin splittings have had only one test against measurement (Sakano et al., arXiv:1205.3005)."}, "notes": ["The bands, and so the gap, were made self-consistent with spin–orbit coupling, with no atom moved.", "The crystal has an inversion, which with time reversal keeps every level twofold, so no band's spins are split.", "The remaining notes are on the crystal's structure and ground state.", "The gap of a halide in r²SCAN+rVV10 is typically 25 to 35% too narrow, by our tests."], "structure": {"cell": {"a": 10.984}, "sites": [["Cs", "8c", 0.25, 0.25, 0.25], ["Sr", "4a", 0, 0, 0], ["Ca", "4b", 0.5, 0.5, 0.5], ["Cl", "24e", 0.256, 0, 0]], "relaxed_in": "r²SCAN+rVV10", "starting_structure": "a calculated one from the Alexandria database"}, "values": {"r²SCAN_gap_without_the_coupling_eV": 6.03, "r²SCAN_gap_with_the_coupling_eV": 6.01, "valence_top_at": "Γ", "conduction_bottom_at": "Γ", "valence_spin_splitting_meV": 0, "valence_spin_splitting_coefficient_α_eV_Å": 0, "conduction_spin_splitting_meV": 0, "conduction_spin_splitting_coefficient_α_eV_Å": 0}, "ground_state": {"method": "r²SCAN+rVV10", "program": "dft", "energy_above_hull_meV_per_atom": 17, "magnetic_order": "none"}, "notes_on_the_results": {"notes": ["Without the coupling, the valence edge at Γ is a threefold level. With it, the second pair of levels there lies under 1 meV lower than the first, and the third 62 meV lower. The closest fit to one threefold level has a split-off energy of 62 meV. That doesn't count as a value, since without the coupling another level lies only 205 meV beyond it, and may be among those pairs.", "Without the coupling, the conduction edge isn't a threefold level that lies clear of the other bands, so it gets no split-off energy."]}, "run_times": {"this_property": ["r²SCAN single point, 2 runs (10 atoms): 6 s (5×5×5 k-mesh) and 7 s (3×3×3 k-mesh) on 4 vCPUs (Intel Xeon).", "r²SCAN single point with band energies, 2 runs (10 atoms, 3×3×3 k-mesh): 7 s (bands at 2 k-points) and 17 s (bands at 20 k-points) on 4 vCPUs (Intel Xeon).", "r²SCAN+SOC single point with band energies (10 atoms, 3×3×3 k-mesh, with a search for the band edges over many further k-points): 8 s on 16 vCPUs (Intel Xeon).", "Together these used 4.6 vCPU-minutes."]}}